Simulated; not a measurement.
{"formula": "Cs4Mn3InCl12", "space_group": "Im-3m", "property": "magnetic ground state among collinear orders", "method": {"name": "r²SCAN+U+rVV10 (U = 1.7 eV on Mn)", "program": "dft", "known_error": "On oxides and halides with a U in our tests, it told rightly whether a magnet has a net moment or is an antiferromagnet in 158 of 184, missed measured ordered moments by 0.3 μB on average, and gave an order to 10 of 11 that really have none. Its competing phases and elements may have used any of our builds. Put on one zero, their energies agreed within 0.13 meV per atom in nine of ten, but about one magnetic run in fifty ended in another state."}, "notes": ["The moments are spins alone, and a site's is that within a sphere whose radius is about 0.4 of its atom's shortest bond.", "In our tests on five chlorides and bromides, the gap in r²SCAN with a U was up to 1.5 eV too narrow."], "caution": "Some of these results are doubtful; see the notes after them.", "structure": {"cell": {"a": 10.322}, "sites": [["Cs", "8c", 0.25, 0.25, 0.25], ["Mn", "6b", 0, 0.5, 0.5], ["In", "2a", 0, 0, 0], ["Cl", "12d", 0.25, 0, 0.5], ["Cl", "12e", 0.2607, 0, 0]], "relaxed_in": "r²SCAN+U+rVV10 (U = 1.7 eV on Mn)", "starting_structure": "a calculated one from the Alexandria database"}, "values": {"magnetic_order": "antiferromagnetic", "kind_of_order_is_decided_in_this_method": true, "net_moment_μB_per_formula_unit": 0.0, "site_moments_μB": {"Mn": [4.41, -4.41], "In": [0.28, -0.28]}, "list_of_orders": [{"order": "the ground state's order (spins opposed in all of the Mn–Mn pairs at 5.16 Å)", "energy_meV_per_magnetic_atom": -21}, {"order": "parallel spins", "energy_meV_per_magnetic_atom": 0}, {"order": "spins opposed in 2/3 of the Mn–Mn pairs at 5.16 Å", "energy_meV_per_magnetic_atom": 10.5}, {"order": "spins opposed in 1/3 of the Mn–Mn pairs at 5.16 Å", "energy_meV_per_magnetic_atom": 14.8}]}, "ground_state": {"method": "r²SCAN+U+rVV10", "program": "dft", "energy_above_hull_meV_per_atom": 38}, "notes_on_the_results": {"notes": ["By their coarse meshes of k-points, the list's energies can be several meV off.", "Spins are opposed in all of the Mn–Mn pairs at 5.16 Å and in none at 7.30 Å. The spins form alternating (111) layers, 3.0 Å apart. The pairs that Cl bridges at over 140° are Mn–Cl–Mn at 5.16 Å (180°), all opposed.", "This is the lowest state found from four collinear starts. The list's distances and energies, per Mn, are from rougher runs with fewer k-points, on the structure relaxed from parallel spins. With the full k-points, and relaxed only where that promised a gain, this state lies 23 meV per Mn below parallel spins. Relaxing this order promised next to no gain, so its structure is the one to which the parallel start relaxed. In the list, the states at 0 and +10.5 are metals.", "The electrons with a U may settle in several states, and this is the lowest that a search found in this cell."]}}